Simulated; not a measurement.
{"formula": "Ca2Pd3Ge", "space_group": "R-3m", "property": "electron–phonon coupling and superconductivity", "method": {"name": "Harmonic phonons and their coupling to the electrons by linear response in r²SCAN, without spin–orbit coupling, and then the isotropic Eliashberg equations, with an assumed μ* of 0.13, the conventional value (arXiv:cond-mat/9604124), which we take at the phonons' root mean square energy", "program": "dft", "known_error": "In our tests on 39 superconductors it gave 0.3 to 5.5 times the measured transition temperature, and typically 1.3 times, on 20 its λ was typically 1.5 times the value inferred from experiment, and a few metals that hardly superconduct, or don't, got transitions of up to 12 K."}, "notes": ["The mesh of phonons stands for a supercell 12 Å wide. The electrons' smearing of 0.4 eV, with which the phonons were calculated, can hide a weak charge-density wave. For the sums over the Fermi surface, the phonons and their coupling were interpolated onto a much denser mesh.", "A transition temperature of zero means that none was found down to 0.1 K."], "caution": "Some of these results are doubtful; see the notes after them.", "structure": {"cell": {"a": 5.614, "c": 12.318}, "sites": [["Ca", "6c", 0, 0, 0.3716], ["Pd", "9d", 0.5, 0, 0.5], ["Ge", "3a", 0, 0, 0]], "relaxed_in": "r²SCAN", "starting_structure": "a calculated one from the Materials Project"}, "values": {"electron_phonon_coupling_lambda": 0.2, "lambda_by_the_element_that_moves": {"Ca": 0.05, "Pd": 0.11, "Ge": 0.04}, "three_lowest_branches_share_of_lambda_percent": 25, "most_strongly_coupled_share_of_the_zone_that_gives_half_of_lambda_percent": 41, "superconducting_temperature_K": 0.0, "superconducting_temperature_at_other_mu_star_K": {"0.10": 0, "0.16": 0}, "superconducting_temperature_anisotropic_K": 0.0, "sommerfeld_coefficient_with_phonon_enhancement_mJ_per_K2_per_mol_of_formula_units": 4.6, "states_of_both_spins_at_fermi_level_per_eV_per_atom": 0.27, "plasma_energy_eV": 4.2, "root_mean_square_fermi_speed_1e6_m_per_s": 0.68, "coupling_weighted_logarithmic_mean_phonon_energy_meV": 13, "coupling_weighted_root_mean_square_phonon_energy_meV": 16, "lambda_times_mean_square_phonon_energy_meV2": 48, "phonon_energy_below_which_half_of_lambda_lies_meV": 14, "highest_phonon_energy_meV": 30}, "ground_state": {"method": "r²SCAN", "program": "dft", "energy_above_hull_meV_per_atom": 0, "magnetic_order": "none"}, "notes_on_the_results": {"notes": ["With an eighth of the points on the mesh for the Fermi surface, λ comes out 4% lower. The full mesh's density of states is within 3% of the converged one. The phonons' own mesh wasn't refined. At q = (0, 0, 1.5) and q = (0.5, 0, 0.5) in the reciprocal axes of the cell that is given, where a distortion would double the primitive cell, the phonons are merely interpolated, so an instability there could be missed."]}, "run_times": {"this_property": ["r²SCAN single point, 2 runs (6 atoms): 7 s (80 k-points) and 14 s (784 k-points) on 4 vCPUs (AMD EPYC).", "r²SCAN relaxation (6 atoms, 7×7×7 k-mesh, 4 steps): 12 s on 4 vCPUs (AMD EPYC).", "r²SCAN DFPT electron–phonon coupling with its ground state, Boltzmann resistivity and Eliashberg equations (6 atoms, 432 k-points, 16-point q-mesh, 8,192-point fine k- and q-mesh): 32 min on 60 vCPUs (AMD EPYC).", "Together these used 32 vCPU-hours."]}}